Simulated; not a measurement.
{"formula": "Rb2P3", "space_group": "Fmmm", "property": "effective masses", "method": {"name": "r²SCAN+rVV10 without spin–orbit coupling or phonons, as the bare bands' conductivity masses, averaged over each edge's carriers at 300 K", "program": "The DFT code and BoltzTraP2 26.3.1", "known_error": "In our tests against HSE06 with spin–orbit coupling, r²SCAN's mean masses were 8% off for the electrons of 12 semiconductors and 13% off for the holes of nine, which were mostly too light."}, "notes": ["A carrier's mass is the harmonic mean over directions.", "The distance to the next band is the least at one k-point, among the states within 0.1 eV of the edge.", "Coordinates of k are in the reciprocal axes of the conventional cell."], "caution": "The crystal's structure or ground state is in some doubt; see the notes after the results.", "values": {"electron_mass_mₑ": 0.62, "electron_masses_by_direction_mₑ": {"along c": 0.32, "along b": 0.98, "along a": 1.4}, "electron_density_of_states_mass_mₑ": 0.73, "effective_density_of_conduction_states_at_300_K_per_cm3": 1.6e+19, "conduction_bottom_at": "zone-boundary point k = (0, 1, 0)", "distance_to_the_next_conduction_band_eV": 0.38, "hole_mass_mₑ": 0.86, "hole_masses_by_direction_mₑ": {"along b": 0.52, "along a": 1.1, "along c": 1.5}, "hole_density_of_states_mass_mₑ": 0.89, "effective_density_of_valence_states_at_300_K_per_cm3": 2.1e+19, "valence_top_at": "zone-boundary point k = (0, 1, 0)", "distance_to_the_next_valence_band_eV": 0.73}, "structure": {"cell": {"a": 8.931, "b": 9.609, "c": 14.53}, "sites": [["Rb", "8f", 0.25, 0.25, 0.25], ["Rb", "8h", 0, 0.22, 0], ["P", "8i", 0, 0, 0.3508], ["P", "16n", 0.2083, 0, 0.4259]], "relaxed_in": "r²SCAN+rVV10", "starting_structure": "a measured one from the Crystallography Open Database"}, "ground_state": {"method": "r²SCAN+rVV10", "program": "dft", "energy_above_hull_meV_per_atom": 0, "magnetic_order": "none"}, "notes_on_the_results": {"notes": ["The remaining notes are on the crystal's structure and ground state.", "At its size, the gap in r²SCAN+rVV10 is typically 20 to 40% too narrow, by our tests, and can be under half the real one."]}, "run_times": {"this_property": ["r²SCAN+rVV10 single point with band energies (10 atoms, 32 k-points, bands at 40 k-points): 13 s on 4 vCPUs (AMD EPYC).", "r²SCAN+rVV10 single point with band energies, 4 runs (10 atoms, 32 k-points): from 8 s (bands at 115 k-points) to 14 s (bands at 211 k-points) on 16 vCPUs (AMD EPYC), summing to 44 s.", "BoltzTraP2, band interpolation and Boltzmann transport (10 atoms, 3 bands, 342 irreducible k-points): 3 s on 4 vCPUs (AMD EPYC).", "Together these used 13 vCPU-minutes."]}}